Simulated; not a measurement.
{"formula": "Ti2Pd2Au2InAl", "space_group": "P-4m2", "property": "optical response and colour of a metal", "method": {"name": "r²SCAN", "program": "dft", "known_error": "In our tests on 21 metals, its reflectance near 633 nm missed the measured one by 4 percentage points in the median, but by 19 to 28 in copper, TiN and AuAl₂, and in an earlier test by 38 in VN."}, "notes": ["The spectrum is that of independent particles, without local fields or spin–orbit coupling. The free electrons' damping isn't calculated, but taken as 0.1 eV. The transitions between bands are smeared by 0.1 eV, and their lifetimes, which would smooth peaks and dips, are left out.", "A reflectance is a flat surface's at normal incidence, and the colour is that of its mirror reflection in daylight. They and ε are means over polarisations. The film is free-standing and has that mean ε, and the sunlight is AM1.5G. The sphere is far smaller than the wavelength, and a value for a range is a mean over photon energy. The dip is the lowest clear local minimum from 390 to 750 nm, and its place is only rough.", "r²SCAN puts the filled d bands of Au too high, so any transitions from them begin too low, in a true metal by some tenths of an eV. These are the figures of the magnetic order that is given, and can change much with that order. The plasma energy and colour can be far off if the moments are false.", "The lowest plasmon is taken as the first energy at which ε₁ rises through zero with an ε₂ under 2, or under 5 if that zero is sharp. The strongest peak of energy loss can lie far higher. Over 8 eV ε₁ often grazes zero, so the plasmon can be many eV wide, and another zero could have counted. Its energy hasn't been tested against measurement."], "caution": "The crystal's structure or ground state is in some doubt; see the notes after the results.", "structure": {"cell": {"a": 4.42, "c": 6.733}, "sites": [["Ti", "1a", 0, 0, 0], ["Ti", "1c", 0.5, 0.5, 0.5], ["Pd", "2g", 0, 0.5, 0.2775], ["Au", "2g", 0, 0.5, 0.7353], ["In", "1b", 0.5, 0.5, 0], ["Al", "1d", 0, 0, 0.5]], "relaxed_in": "r²SCAN", "starting_structure": "a calculated one from the Open Quantum Materials Database"}, "values": {"unscreened_plasma_energy_of_free_electrons_eV": 3.8, "least_unscreened_plasma_energy_over_polarisations_eV": 3.33, "polarisation_of_plasmon_and_onset": "across c", "lowest_plasmon_eV": 12.52, "interband_onset_eV": null, "reflectance_percent": {"450 nm": 47, "550 nm": 43, "633 nm": 42, "650 nm": 43}, "permittivity_at_633_nm": {"ε1": 3.8, "ε2": 12}, "dip_in_reflectance": {"wavelength_nm": 600, "reflectance_percent": 41}, "interband_ε2": {"0.5 eV": 42, "0.75 eV": 39, "1 eV": 35, "1.25 eV": 24, "1.5 eV": 17, "2 eV": 12, "3 eV": 15, "5 eV": 9.9}, "colour_CIELAB": {"L*": 71, "a*": -1, "b*": -4, "C*": 4}, "sunlight_absorbed_by_an_opaque_piece_percent": 48, "daylight_through_a_10_nm_film_percent": 31, "width_of_hyperbolic_range_eV": 0.0, "absorption_of_a_small_sphere_in_water_um2_per_um3": {"400 to 700 nm": 13, "700 to 1350 nm": 6.9}, "mean_interband_ε2_from_800_to_2500_nm": 31}, "ground_state": {"method": "r²SCAN", "program": "dft", "energy_above_hull_meV_per_atom": 60, "magnetic_order": "ferromagnetic", "kind_of_order_is_decided_in_this_method": false}, "notes_on_the_results": {"notes": ["The free electrons' plasma energy is 3.80 eV (4.0 across c and 3.3 along c). The plasmon is given for light polarised across c, where the crystal conducts best. That polarisation's ε₁ first rises through zero at 0.78 eV, but with an ε₂ of 40 that is too damped to count as a plasmon. The lowest zero that is sharp, or has little loss, is the plasmon at 12.52 eV.", "Up to 8 eV, the mean ε₂ of the transitions between bands has a local peak of 16 at 2.6 eV. For light polarised across c, the ε₂ of the transitions between bands is already over 1 at 0.3 eV, the lowest energy that is looked at, so no onset is given. A clear window, in which it stays under 1 just above the plasmon, is looked for only where the plasmon lies under 5 eV.", "At 633 nm, depending on the polarisation, it reflects 43% across c and 39% along c, a contrast of 4 points.", "Between 0.5 and 5 eV, a small sphere of it in water absorbs with its most prominent peak at 1.89 eV, where its cross-section for each volume is 13 μm² per μm³ and ε is 3.4 + 12i for the polarisation that absorbs most. By 5 eV that cross-section has risen further, to 54. The sphere's plasmon needs ε₁ near −3.5 and a small ε₂.", "From 0.68 eV to 0.75 eV, ε₁ is negative for one polarisation and positive for another. But to count as hyperbolic it has to be larger in size than ε₂ in both, and no such range is 0.05 eV wide. Within that stretch it comes nearest at 0.72 eV, where ε is −2.1 + 38i across c and 0.92 + 50i along c.", "The remaining notes are on the crystal's structure and ground state.", "The magnetic order is undecided, since the lowest states are too close to rank with confidence. DFT often gives a metal weak moments that the real one lacks, so this one's may not be real."]}, "run_times": {"this_property": ["r²SCAN single point with independent-particle optics (8 atoms, 640 k-points, 320-point k-mesh for the optics, 119 bands, k·p interpolation between the k-points, spin-polarised): 2.7 min on 4 vCPUs (AMD EPYC)."]}}